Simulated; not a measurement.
{"formula": "PbTiO3", "space_group": "P4mm", "property": "a dopant's or impurity's charge states, levels and formation energy", "of": {"defect": "Ta on Ti's site"}, "series": ["Guests on Ti's site in PbTiO3 (P4mm)", "Ta on Ti's site in different crystals"], "results": {"r²SCAN": {"method": {"name": "r²SCAN supercell at one k-point, searched from several starting structures in PBEsol, corrected for its size, and set against HSE06's band edges, with the energies of the states that are stable or nearly so from a larger supercell of 115 atoms", "program": "VASP 6.6.1 for the supercells and the alignment of the band edges, and our DFT code for the host's permittivities, gap in HSE06 and competing phases, with our own scripts for the search, the relaxations and the size correction", "known_error": "As it's run here, against 33 measured levels of 4d and 5d metals on a site (21 in Si or Ge), this method was 0.18 eV off on average, or 14% of the gap (35% at worst), and mostly too high, where guessing mid-gap is 26% off. Any that it didn't find in the gap (5) count as at its edge. That passed our mark. As it's run here, 16 levels of single donors were 0.12 eV from measured ones on average, or 39% of their mean depth. It gave no value for 4 more, which may be the harder ones. The tests of the method as it's run here weren't blind: the calculation, and our rules for which values count, were refined after results on those cases had been seen, though nothing was fitted to them. With earlier builds and no larger supercell, a blind test missed our pass mark on 20 donors, whose depths were 0.15 eV from measured ones on average (75% of the mean depth). Formation energies were checked only for 8 interstitial 3d metals in Si, and were 0.43 eV (16%) from measured ones on average, and mostly too low.", "formation_energies": "They are VASP's, all raised by 0.03 eV, which is our DFT code's difference from it on single points at a charge of +1, each with its own elements. That is because VASP's PAW files here are lighter."}, "values": {"host_band_gap_in_HSE06_eV": 3.06, "stable_charges": [1, 0], "further_charges_may_be_stable": true, "transition_levels": [{"charges": "+1/0", "rests_on": "the carrier's orbital in the distorted cell without it, which avoids self-interaction", "above_valence_band_eV": 2.89, "below_conduction_band_eV": 0.17}], "formation_energy_with_fermi_level_at_valence_band_top_eV": {"+1": -1.63, "0": 1.26}, "formation_energy_with_fermi_level_in_mid_gap_eV": -0.11, "growth_for_these_energies": {"favours_the_defect": "most", "chemical_potentials_from_elements_at_0_K_eV": {"Ta": -4.48, "Ti": -4.66}, "in_equilibrium_with": ["elemental Pb", "solid Pb₄Ti₂Ta₂O₁₃ (structure by analogy)", "solid PbTi₃O₇ from the Materials Project"]}, "unpaired_electrons": {"+1": 0, "0": 1}, "capture_of_a_carrier": {"charge_before": 0, "captures": "hole", "zero_phonon_line_eV": 2.89, "relaxation_energy_eV": 0.46, "mean_phonon_energy_meV": 79, "huang_rhys_factor": 5.8, "classical_barrier_to_nonradiative_capture_eV": 3.24, "emission_peak_if_radiative_eV": 2.43, "emission_width_at_300_K_eV": 0.47}}, "bader_charges": {"method": "Bader's partition of r²SCAN's density in our DFT code, on VASP's structures and spins, in units of e. They are usually much smaller than formal charges.", "by_the_cell's_charge": {"+1": {"guest": 2.96, "atom_that_it_replaces": 2.28, "nearest_neighbours": [{"element": "O", "count": 5, "mean_charge": -1.27, "in_the_perfect_crystal": -1.25}]}}}, "second_code": {"method": "Our DFT code repeated the stable states in r²SCAN as single points on VASP's structures and spins, with its own PAW files and its own energies of the elements. It then searched each for a lower electronic state, with the spin free and the atoms held. The structures, the band edges, any change in a larger supercell and any hydrogen-like estimate are taken from the first calculation, so those aren't checked. For a localised carrier only the closed shell at its structure was repeated, since its energy is taken from that.", "levels_above_valence_band": {"(+1/0)": {"VASP_eV": 2.89, "dft_eV": 2.92, "difference_as_percent_of_the_gap": 1.0}}, "formation_energy_from_the_elements_in_mid_gap": {"VASP_eV": 0.04, "dft_eV": 0.07}, "search_by_charge": {"+1": "It found no state more than 0.05 eV lower."}}}, "HSE06": {"method": {"name": "HSE06 supercell at one k-point, with the atoms relaxed from where r²SCAN left them after a search in PBEsol, and corrected for its size, with r²SCAN's changes of energy in a larger supercell of 115 atoms", "program": "Our DFT code, after the semilocal runs in VASP 6.6.1, with our own scripts for the search, the relaxations and the size correction", "known_error": "As it's run here, against 33 measured levels of 4d and 5d metals on a site (21 in Si or Ge), this method was 0.12 eV off on average, or 10% of the gap (32% at worst), and mostly too high, where guessing mid-gap is 26% off. Any that it didn't find in the gap (6) count as at its edge. That passed our mark. As it's run here, 19 levels of single donors were 0.10 eV from measured ones on average, or 32% of their mean depth. It gave no value for 1 more, which may be the harder ones. The tests of the method as it's run here weren't blind: the calculation, and our rules for which values count, were refined after results on those cases had been seen, though nothing was fitted to them. With an earlier build of VASP, no larger supercell and the atoms held, a blind test missed our pass mark on 20 donors, whose depths were 0.13 eV from measured ones on average (59% of the mean depth)."}, "values": {"host_band_gap_eV": 3.12, "stable_charges": [1, 0], "further_charges_may_be_stable": true, "transition_levels": [{"charges": "+1/0", "above_valence_band_eV": 2.77, "below_conduction_band_eV": 0.35}]}}, "DD-RSH-CAM": {"method": {"name": "DD-RSH-CAM supercell at one k-point, with the atoms relaxed from where r²SCAN left them after a search in PBEsol, and corrected for its size, with r²SCAN's changes of energy in a larger supercell of 115 atoms", "program": "Our DFT code, after the semilocal runs in VASP 6.6.1, with our own scripts for the search, the relaxations and the size correction", "known_error": "As it's run here, against 31 measured levels of 4d and 5d metals on a site (21 in Si or Ge), this method was 0.17 eV off on average, or 13% of the gap (32% at worst), and mostly too high, where guessing mid-gap is 25% off. Any that it didn't find in the gap (6) count as at its edge. That passed our mark. It gave no value for 2 more. As it's run here, 20 levels of single donors were 0.15 eV from measured ones on average, or 50% of their mean depth, and mostly too deep. The tests of the method as it's run here weren't blind: the calculation, and our rules for which values count, were refined after results on those cases had been seen, though nothing was fitted to them. With an earlier build of VASP, no larger supercell and the atoms held, a blind test missed our pass mark on 17 donors, whose depths were 0.19 eV from measured ones on average (79% of the mean depth)."}, "values": {"host_band_gap_eV": 3.86, "stable_charges": [1, 0], "further_charges_may_be_stable": true, "transition_levels": [{"charges": "+1/0", "above_valence_band_eV": 2.81, "below_conduction_band_eV": 1.05}], "capture_of_a_carrier": {"charge_before": 0, "captures": "hole", "zero_phonon_line_eV": 2.81, "relaxation_energy_eV": 0.93, "mean_phonon_energy_meV": 79, "huang_rhys_factor": 11.8, "classical_barrier_to_nonradiative_capture_eV": 0.96, "emission_peak_if_radiative_eV": 1.89, "emission_width_at_300_K_eV": 0.67}}}}, "formation_energy_from_the_elements_in_mid_gap": {"about": "The guest comes from its element at 0 K, and any atom that it replaces returns to its own, so no compound limits their chemical potentials. The Fermi level is in the middle of HSE06's gap, and each method has its own lowest charge there. The elements have r²SCAN's structures and magnetic orders in each method, but for weak moments and moves worth under 0.05 eV, and any change that r²SCAN found in a larger supercell is added in each. Unless it's noted otherwise, the r²SCAN and rev-vdW-DF2 values are VASP's, shifted by our DFT code's difference from it on single points in r²SCAN. The HSE06 value comes from the same code and supercells as its levels, with no dispersion forces. The rev-vdW-DF2 value comes from single points in VASP on r²SCAN's structures and spins, at each charge within 0.5 eV of the lowest in r²SCAN. HSE06's and rev-vdW-DF2's formation energies haven't been checked against measurements. HSE06's value rests on elemental Ta and Ti, and a hybrid is poorly suited to a metal with partly filled d bands.", "r²SCAN": {"program": "VASP, shifted towards our DFT code", "charge": 1, "energy_eV": 0.07}, "HSE06": {"program": "our DFT code", "charge": 1, "energy_eV": 0.11, "by_charge_with_fermi_level_at_valence_band_top_eV": {"+1": -1.45, "0": 1.32}}, "rev-vdW-DF2": {"program": "VASP, shifted towards our DFT code", "charge": 1, "energy_eV": 0.22}, "agreement": {"on_the_sign": "too near zero to tell", "spread_eV": 0.15, "spread_as_percent_of_the_mean_size": 112}}, "explaining_quantities": {"about": "These are for the first supercell, and the charges that came out stable, except those whose energy is only an estimate. Each functional relaxes from the last one's structure, and stops once it's predicted to gain under 8 meV more (16 in r²SCAN, after its first step), so distances may be a few hundredths of an Å off its own minimum, or still the last one's. One k-point can split bonds that should be equal, by as much as 6% for a soft centre in a narrow gap, and so a splitting of that size doesn't show a real distortion. A guest's move off its site may be false too. Orbitals are Kohn–Sham ones at the supercell's one k-point, which misses the band edges, and count from that functional's own valence-band top with no correction for the cell's charge, so they aren't transition levels. The nearest atoms needn't all be bonded.", "host_band_edges_on_r²SCAN's_structure_with_the_mean_potentials_aligned": {"r²SCAN": {"valence_band_top_eV": 0.0, "conduction_band_bottom_eV": 2.14}, "HSE06": {"valence_band_top_eV": -0.37, "conduction_band_bottom_eV": 2.69}}, "host_static_permittivity_in_r²SCAN_principal_values": [16.8, 52.2, 52.2], "r²SCAN": {"moments_and_shares": "within VASP's atomic spheres", "nearest_atoms_of_the_replaced_atom_Å": {"O": [1.76, 1.97, 1.97, 1.97, 1.97]}, "by_charge": {"+1": {"no_atom_moved_in_this_functional": true, "nearest_atoms_Å": {"O": [1.84, 1.98, 1.98, 1.98, 1.98]}, "guest_off_its_site_Å": 0.13, "largest_move_of_a_host_atom_Å": 0.13, "the_cell's_moment_μB": 0, "highest_filled_orbital": {"eV": -0.54, "percent_on_the_guest": 0}, "lowest_empty_orbital": {"eV": 2.11, "percent_on_the_guest": 3}}, "0": {"nearest_atoms_Å": {"O": [1.85, 1.97, 1.97, 1.97, 1.98]}, "guest_off_its_site_Å": 0.15, "largest_move_of_a_host_atom_Å": 0.22, "percent_of_the_trapped_carrier_on_the_guest": 1}}}, "HSE06": {"moments_and_shares": "Hirshfeld's and Voronoi's, in our DFT code", "nearest_atoms_of_the_replaced_atom_Å": {"O": [1.72, 1.98, 1.98, 1.98, 1.98]}, "by_charge": {"+1": {"nearest_atoms_Å": {"O": [1.81, 1.97, 1.97, 1.97, 1.98]}, "guest_off_its_site_Å": 0.13, "largest_move_of_a_host_atom_Å": 0.13, "the_cell's_moment_μB": 0, "highest_filled_orbital": {"eV": -0.55, "percent_on_the_guest": 0}, "lowest_empty_orbital": {"eV": 3.12, "percent_on_the_guest": 3}}, "0": {"nearest_atoms_Å": {"O": [1.83, 1.97, 1.97, 1.97, 1.97]}, "guest_off_its_site_Å": 0.14, "largest_move_of_a_host_atom_Å": 0.3, "the_cell's_moment_μB": 1, "moment_on_the_guest_μB": 0.0, "highest_filled_orbital": {"eV": 1.8, "percent_on_the_guest": 0}, "lowest_empty_orbital": {"eV": 3.23, "percent_on_the_guest": 4}}}}, "DD-RSH-CAM": {"moments_and_shares": "Hirshfeld's and Voronoi's, in our DFT code", "nearest_atoms_of_the_replaced_atom_Å": {"O": [1.71, 1.98, 1.98, 1.98, 1.98]}, "by_charge": {"+1": {"nearest_atoms_Å": {"O": [1.8, 1.97, 1.97, 1.97, 1.98]}, "guest_off_its_site_Å": 0.13, "largest_move_of_a_host_atom_Å": 0.13, "the_cell's_moment_μB": 0, "highest_filled_orbital": {"eV": -0.54, "percent_on_the_guest": 0}, "lowest_empty_orbital": {"eV": 3.85, "percent_on_the_guest": 4}}, "0": {"nearest_atoms_Å": {"O": [1.82, 1.98, 1.98, 1.98, 1.98]}, "guest_off_its_site_Å": 0.16, "largest_move_of_a_host_atom_Å": 0.31, "the_cell's_moment_μB": 1, "moment_on_the_guest_μB": 0.0, "highest_filled_orbital": {"eV": 1.07, "percent_on_the_guest": 0}, "lowest_empty_orbital": {"eV": 3.92, "percent_on_the_guest": 6}}}}}, "structure": {"host": {"relaxed_in": "r²SCAN", "relaxed_by": "our DFT code", "cell": {"a": 3.842, "c": 4.483}, "sites": [["Pb", "1a", 0, 0, 0], ["Ti", "1b", 0.5, 0.5, 0.4515], ["O", "1b", 0.5, 0.5, 0.8398], ["O", "2c", 0.5, 0, 0.3487]], "starting_structure": "a measured one from the Crystallography Open Database"}, "defect_in_r²SCAN": {"supercell_vectors_Å": [[7.685, -3.842, 4.483], [3.842, 7.685, -4.483], [-3.842, 7.685, 4.483]], "the_16_nearest_atoms_from_the_guest_by_charge_Å": {"+1": [["O", 0.01, 0.0, 1.84], ["O", 0.0, 1.94, -0.37], ["O", 1.94, 0.0, -0.37], ["O", -1.94, 0.0, -0.37], ["O", 0.0, -1.94, -0.37], ["O", 0.0, 0.01, -2.48], ["Pb", 1.99, 1.99, -1.98], ["Pb", -2.0, -2.0, -1.97], ["Pb", 2.01, -1.99, -1.97], ["Pb", -2.0, 2.0, -1.97], ["Pb", 1.92, -1.93, 2.57], ["Pb", -1.94, -1.91, 2.57], ["Pb", -1.93, 1.91, 2.58], ["Pb", 1.95, 1.95, 2.61], ["Ti", 0.0, 3.87, 0.11], ["Ti", 0.0, -3.87, 0.1]], "0": [["O", 0.0, -0.01, 1.85], ["O", 0.0, 1.94, -0.33], ["O", 0.01, -1.94, -0.34], ["O", 1.94, 0.0, -0.34], ["O", -1.95, 0.0, -0.33], ["O", 0.0, 0.0, -2.37], ["Pb", 1.98, 1.98, -1.96], ["Pb", 1.99, -1.99, -1.95], ["Pb", -2.0, -1.99, -1.95], ["Pb", -2.0, 1.99, -1.95], ["Pb", 1.92, -1.93, 2.6], ["Pb", -1.94, 1.91, 2.61], ["Pb", -1.95, -1.92, 2.6], ["Pb", 1.95, 1.94, 2.66], ["Ti", 0.0, 3.86, 0.13], ["Ti", 3.87, 0.0, 0.12]]}}}, "notes": {"on all the methods": ["Charges from +1 to −1 were calculated, in a supercell of 60 atoms whose images lie 9.7 Å apart. There, at one mean-value k-point, away from Γ, VASP relaxed 14 defect structures with PBEsol, and then, with r²SCAN, the best at each charge that the defect held. A relaxation stops, often at its first step in the second functional, once it is predicted to gain under 4 meV more in the first or 8 meV in the second (16 after its first step), and that gain is counted. One that runs out of steps may have up to 50 meV left. The size correction (after Kumagai and Oba) uses a static permittivity of 17 to 52 by axis. Of the structures in PBEsol, 4 began from random distortions, at a charge of +1. Where PBEsol left other forms near the best there, the lowest few were relaxed in r²SCAN too. That stage found no clearly lower state that is counted.", "Only the nearest neighbours are listed, so longer bonds may be left out.", "Every value leaves out spin–orbit coupling, which in r²SCAN narrows the host's gap by 0.02 eV (1%). It is strong in the 5d shell of Ta, so any level or spin that involves that shell is less sure.", "The host was relaxed with its symmetry kept. On a coarser k-mesh that both codes took, VASP's gap with the supercell's PAW files differs from our DFT code's in HSE06 by −0.065 eV (−2.1%), and in DD-RSH-CAM by −0.062 eV (−1.7%). The conduction-band bottom is set by our DFT code's gap, so depths below it from VASP's cells would change by as much against VASP's own.", "DD-RSH-CAM's share of exact exchange comes from the electronic permittivity in r²SCAN, and wasn't made self-consistent. Fitted to the screening in the random-phase approximation on r²SCAN's bands, its inverse range is 1.40 Å⁻¹.", "The search can still miss a lower structure. In 91 settled defects of a random sample, twelve further random starting structures at each charge that they held lowered the least energy at some Fermi level by over 0.1 eV in 11, in r²SCAN's first supercell. The median of those falls was 0.4 eV (17% of the gap), and the largest 1.9 eV. Counting unstable charges too, 27 of 424 states fell by over 0.1 eV. This record's values include no such further random structures.", "To scale any error here, 0.1 eV is 3.3% of this crystal's gap in HSE06. The tests and other runs of ours that the methods' notes cite mostly used earlier builds of the programs."], "on r²SCAN": ["Aligned by the mean electrostatic potential, HSE06's valence-band top lies 0.37 eV below r²SCAN's, and its conduction-band bottom 0.55 eV above r²SCAN's, whose gap is 2.14 eV with the supercell's settings. Unless it is said below, a deep level stays put while those edges move, so its depth changes by that edge's shift.", "With r²SCAN, VASP also relaxed the states that are stable or nearly so in a larger supercell, of 115 atoms whose images lie 12.2 Å apart, and corrected them likewise. That changed their energies by 0.00 eV at +1 and −0.01 eV at 0 with the electron trapped. The results include those changes, while the structures are the first cell's. Any other charge takes the change of the nearest one that was repeated without a trapped carrier. Counting from the valence-band top, the first cell alone gave (+1/0) at 2.90 eV.", "At the level (+1/0) the electron is localised on a single Ti (one with 5 O neighbours), though it is at the point of spreading. Its energy is taken from the orbital that it fills, in the distorted cell with that orbital empty, since r²SCAN would spread it out, and moves with the conduction-band bottom from r²SCAN to HSE06. It isn't known whether the defect can turn negative, since no starting structure put a second electron into the first one's distortion.", "At a charge of +1, it has 5 O at 1.84 to 1.98 Å, where Ti had 5 O at 1.74 to 1.98 Å. At a charge of 0 the defect has the localised electron. 54% of its orbital is on one Ti, with 19% in all on three more Ti nearby. The first Ti's 5 bonds to O, of 1.78 to 1.98 Å, lengthen by between 0.03 and 0.07 Å.", "At a charge of 0 the defect can capture a hole from the valence-band top, which frees 2.89 eV. The atoms then move, by 1.1 amu^½ Å in mass-weighted distance, and give 0.46 eV to phonons, so the emission peaks at 2.43 eV. That relaxation includes its change of −0.10 eV from the first supercell to the larger one in r²SCAN. Of the first supercell's 0.56 eV, 0.20 eV is the correction for the cell's size, mostly for the ions' polarisation beyond it. The motion and its forces are only those within the cell. By the forces that set off that motion, the phonons' mean energy is 79 meV, and so the Huang–Rhys factor is 5.8. That makes the band 0.45 eV wide at half its height in the cold, and 0.47 eV at 300 K. The two states' parabolas cross 3.2 eV up, which is the classical barrier to capture without light. Any error in HSE06's gap passes into these energies. Stiff modes rule the phonons' mean energy, so the Huang–Rhys factor is a lower bound. This isn't the light of a transition within Ta's own d or f shells, which wasn't calculated. In our tests of an earlier version of this method in GaN, emission peaks were 0.15 to 0.9 eV too low, or 4 to 26% of its gap.", "Where Ta has a partly filled d or f shell, its levels are less sure, since r²SCAN misplaces such a shell. At a charge of −1 the extra electrons spread widely from each of the search's usual starting structures that settled in PBEsol, whose conduction band lies too low. So four distorted starting structures were relaxed again at a k-point where that band lies 0.40 eV higher. None gave a settled structure with those electrons localised in the gap. A DX centre isn't ruled out.", "O₂ is taken as no richer than at 1000 K and 1 bar, and all else is at 0 K. With the Fermi level less than 1.63 eV above the valence-band top its energy is below zero, so it would form until it had pushed the Fermi level back.", "In such a compound of Pb and Ti, HSE06's gap may be too wide as well as too narrow, and the levels' depths err with it. The edges' error also passes into the formation energies of charged states, and of those with a shallow or localised carrier.", "The chemical potentials rest on energies at 0 K in r²SCAN, by our DFT code, of the elements, the host and any competing phases, each relaxed within its symmetry and searched for lower magnetic states in small cells. Those phases were picked from lists of known and predicted crystals by earlier calculations and learned potentials' estimates, so one may have been missed. Unmeasured cells that seem to be only the host with a little of the guest weren't counted.", "The potentials depend on a compound of which our lists have no measured structure. If it isn't really so stable, the defect would usually cost less."], "on HSE06": ["Our DFT code then relaxed the perfect cell and two of the defect's structures in HSE06, on the same lattice. The perfect cell's atoms moved by up to 0.04 Å, which gained 0.22 eV, and the defect's structures were given the same moves beforehand. The valence-band top and the gap of 3.12 eV are HSE06's by our DFT code for the crystal's own cell, whose atoms were relaxed likewise, but on a k-mesh and with its symmetry kept. That widened the gap by 0.06 eV.", "At each structure's end our DFT code searched for a lower electronic state, with the net spin free. The atoms were held in that search, so it can miss a state that is lower only once they have moved. For the states that count it found none more than 0.03 eV lower.", "With r²SCAN, VASP also relaxed the states that are stable or nearly so in a larger supercell, of 115 atoms whose images lie 12.2 Å apart, and corrected them likewise. That changed their energies by 0.00 eV at +1 and −0.01 eV at 0. HSE06 wasn't run in that cell, and its energies at those charges are given the same changes. Any other charge takes the change of the nearest one that was repeated without a trapped carrier. Where its own electron is spread and not trapped, that state takes the change of the one without it.", "No negative state was found to be stable in the gap (but no starting structure put a second electron into the first one's distortion).", "Counting from the valence-band top, the study from r²SCAN's energies, in HSE06's gap of 3.06 eV on r²SCAN's structure, has (+1/0) at 2.89 eV. That study's energy at a charge of 0 isn't plain r²SCAN's, whose self-interaction tends to spread a carrier. The trapped electron's energy is taken from its orbital, as calculated in the same structure without that carrier.", "At a charge of +1, it has 5 O at 1.81 to 1.98 Å, where Ti had 5 O at 1.70 to 1.98 Å. At a charge of 0, with one unpaired electron and 78% of the atoms' spin on one Ti, it has 5 O at 1.83 to 1.97 Å, where Ti had 5 O at 1.70 to 1.98 Å.", "The defect's own relaxation in HSE06 gained 0.01 eV at +1 and 0.05 eV at 0.", "Of that relaxation, 0.12 eV is the correction for the cell's size, mostly for the ions' polarisation beyond it. The motion and its forces are only those within the cell. By the forces that set off that motion, the phonons' mean energy is 78 meV, and so the Huang–Rhys factor is 11. That makes the band 0.60 eV wide at half its height in the cold, and 0.63 eV at 300 K. The two states' parabolas cross 1.1 eV up, which is the classical barrier to capture without light. Any error in HSE06's gap passes into these energies. Stiff modes rule the phonons' mean energy, so the Huang–Rhys factor is a lower bound. This isn't the light of a transition within Ta's own d or f shells, which wasn't calculated. This hybrid's light, as it's calculated here, wasn't checked against measurement.", "Where Ta has a partly filled d or f shell, its levels are less sure, since its starting structures and spins come from semilocal functionals, and a hybrid too can misplace such a shell. At a charge of −1 the extra electrons spread widely from each of the search's usual starting structures that settled in PBEsol, whose conduction band lies too low. So four distorted starting structures were relaxed again at a k-point where that band lies 0.40 eV higher. None gave a settled structure with those electrons localised in the gap. A DX centre isn't ruled out.", "In such a compound of Pb and Ti, HSE06's gap may be too wide as well as too narrow, and the levels' depths err with it."], "on DD-RSH-CAM": ["Our DFT code then relaxed the perfect cell and two of the defect's structures in DD-RSH-CAM, on the same lattice. The perfect cell's atoms moved by up to 0.05 Å, which gained 0.43 eV, and the defect's structures were given the same moves beforehand. The valence-band top and the gap of 3.86 eV are DD-RSH-CAM's by our DFT code for the crystal's own cell, whose atoms were relaxed likewise, but on a k-mesh and with its symmetry kept. That widened the gap by 0.10 eV. DD-RSH-CAM's share of exact exchange falls from 100% at short range to 17% at long range, which is the inverse of the crystal's electronic permittivity, and is half way between at 0.3 Å. Where a band edge is made of d levels whose shell isn't full, DD-RSH-CAM's gap can be far too wide: by 1 to 3 eV in the monoxides from MnO to NiO (Liu et al., 2020, J. Phys.: Condens. Matter 32, 015502). In our tests it is 0.7 eV too wide in TiO₂, whose shell is empty, and in LiCoO₂, whose cobalt has no moment, it is 6.5 eV where HSE06 gives 4.2.", "At each structure's end our DFT code searched for a lower electronic state, with the net spin free. The atoms were held in that search, so it can miss a state that is lower only once they have moved. For the states that count it found none more than 0.03 eV lower.", "With r²SCAN, VASP also relaxed the states that are stable or nearly so in a larger supercell, of 115 atoms whose images lie 12.2 Å apart, and corrected them likewise. That changed their energies by 0.00 eV at +1 and −0.01 eV at 0. DD-RSH-CAM wasn't run in that cell, and its energies at those charges are given the same changes. Any other charge takes the change of the nearest one that was repeated without a trapped carrier. Where its own electron is spread and not trapped, that state takes the change of the one without it.", "As the Fermi level rises through the gap, the defect's charge goes from +1 to 0. (+1/0) lies 2.81 eV above the valence-band top and 1.05 eV below the conduction-band bottom. No negative state was found to be stable in the gap (but no starting structure put a second electron into the first one's distortion).", "Counting from the valence-band top, the study from r²SCAN's energies, in HSE06's gap of 3.1 eV, has (+1/0) at 2.89 eV. That puts (+1/0) 0.17 eV below HSE06's conduction-band bottom. That study's energy at a charge of 0 isn't plain r²SCAN's, whose self-interaction tends to spread a carrier. The trapped electron's energy is taken from its orbital, as calculated in the same structure without that carrier.", "At a charge of +1, it has 5 O at 1.80 to 1.98 Å, where Ti had 5 O at 1.69 to 1.98 Å. At a charge of 0, with one unpaired electron and 84% of the atoms' spin on one Ti, it has 5 O at 1.82 to 1.98 Å, where Ti had 5 O at 1.69 to 1.98 Å.", "The defect's own relaxation in DD-RSH-CAM gained 0.01 eV at +1 and 0.14 eV at 0.", "At a charge of 0 the defect can capture a hole from the valence-band top, which frees 2.81 eV. The atoms then move, by 1.7 amu^½ Å in mass-weighted distance, and give 0.93 eV to phonons, so the emission peaks at 1.89 eV. Of that relaxation, 0.12 eV is the correction for the cell's size, mostly for the ions' polarisation beyond it. The motion and its forces are only those within the cell. By the forces that set off that motion, the phonons' mean energy is 79 meV, and so the Huang–Rhys factor is 12. That makes the band 0.64 eV wide at half its height in the cold, and 0.67 eV at 300 K. The two states' parabolas cross 0.96 eV up, which is the classical barrier to capture without light. Any error in DD-RSH-CAM's gap passes into these energies. Stiff modes rule the phonons' mean energy, so the Huang–Rhys factor is a lower bound. This isn't the light of a transition within Ta's own d or f shells, which wasn't calculated. This hybrid's light, as it's calculated here, wasn't checked against measurement.", "Where Ta has a partly filled d or f shell, its levels are less sure, since its starting structures and spins come from semilocal functionals, and a hybrid too can misplace such a shell. At a charge of −1 the extra electrons spread widely from each of the search's usual starting structures that settled in PBEsol, whose conduction band lies too low. So four distorted starting structures were relaxed again at a k-point where that band lies 0.40 eV higher. None gave a settled structure with those electrons localised in the gap. A DX centre isn't ruled out."]}, "run_times": ["HSE06 single point, with a search for lower states, in our DFT code, 2 runs (60 atoms): 147 to 396 s each on 8 vCPUs (AMD EPYC).", "HSE06 relaxation, with a search for lower states, in our DFT code, 3 runs (60 atoms): 192 to 619 s each on 8 vCPUs (AMD EPYC).", "HSE06 band edges of the host in our DFT code (5 atoms): 8 s on 16 vCPUs (AMD EPYC).", "HSE06 relaxation of the host's own cell in our DFT code (5 atoms): 46 s on 8 vCPUs (Intel Xeon).", "HSE06 band edges of the host in our DFT code (5 atoms): 23 s on 8 vCPUs (Intel Xeon).", "DD-RSH-CAM single point, with a search for lower states, in our DFT code, 2 runs (60 atoms): 193 to 433 s each on 8 vCPUs (AMD EPYC).", "DD-RSH-CAM relaxation, with a search for lower states, in our DFT code, 3 runs (60 atoms): 430 to 967 s each on 8 vCPUs (AMD EPYC).", "DD-RSH-CAM band edges of the host in our DFT code (5 atoms): 13 s on 16 vCPUs (AMD EPYC).", "DD-RSH-CAM relaxation of the host's own cell in our DFT code (5 atoms): 74 s on 8 vCPUs (Intel Xeon).", "DD-RSH-CAM band edges of the host in our DFT code (5 atoms): 29 s on 8 vCPUs (AMD EPYC).", "HSE06 single point of a reference in our DFT code, 2 runs (1 to 2 atoms): 27 to 37 s each on 8 vCPUs (AMD EPYC).", "r²SCAN single point, with a search for lower states, in our DFT code, 3 runs (60 atoms): 50 to 58 s each on 8 vCPUs (Intel Xeon).", "r²SCAN single point of a reference in our DFT code, 2 runs (1 to 2 atoms): 4 to 6 s each on 8 vCPUs (AMD EPYC)."]}